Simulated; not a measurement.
{"formula": "Y3Al5O12", "space_group": "Ia-3d", "property": "sound speeds, the Debye temperature, and rough estimates of the thermal conductivity", "method": {"name": "Christoffel's equation for sound, starting from the crystal as relaxed in LAK", "program": "VASP 6.6.1", "run_in": "LAK", "by_quantity": ["Debye temperature, longitudinal speed of sound, transverse speed of sound: LAK, from the elastic constants"], "in_general": "The elastic constants, from strained cells in the ground state's own method, give the speeds and the Debye temperature. Cahill's model gives the conductivity of a glass, and Slack's formula a rough one for the crystal, with no scattering calculated and the anharmonicity guessed from Poisson's ratio. In our test on 51 measured crystals, with r²SCAN's elastic constants, Slack's was typically off by a factor of 2.6, either way. The ground state's own program gives the stresses. Our own scripts fit the elastic constants to them, and apply the published formulas."}, "values": {"longitudinal_sound_speed_of_a_polycrystal_in_km/s": 8.7, "shear_sound_speed_of_a_polycrystal_in_km/s": 5.06, "Debye_mean_of_the_sound_speeds_in_km/s": 5.61, "highest_sound_speed_in_any_direction_in_km/s": 8.73, "lowest_sound_speed_in_any_direction_in_km/s": 5.01, "acoustic_impedance_of_a_polycrystal_in_MRayl": 38.9, "Debye_temperature_from_the_elastic_constants_in_K": 751, "least_lattice_thermal_conductivity_at_300_K_by_Cahill's_model_in_W/(m_K)": 1.51, "lattice_thermal_conductivity_at_300_K_by_Slack's_formula_in_W/(m_K)": 7.4}, "structure": {"cell": {"a": 12.079}, "sites": [["Y", "24c", 0.125, 0, 0.25], ["Al", "16a", 0, 0, 0], ["Al", "24d", 0.375, 0, 0.25], ["O", "96h", 0.031, 0.0496, 0.6489]], "relaxed_in": "LAK", "starting_structure": "a measured one from the Crystallography Open Database"}, "notes_on_the_results": {"notes": ["Sound, from the elastic constants by VASP's LAK: in a polycrystal 8.70 km/s lengthwise and 5.06 in shear, from a bulk modulus of 186 GPa, a shear modulus of 115 GPa and a density of 4.47 g/cm³. Its acoustic impedance is 38.9 MRayl.", "The three waves' speeds in km/s are 8.66, 5.09 and 5.09 along a. Over all directions they range from 5.01 to 8.73.", "Debye temperature: 751 K, from a mean speed of 5.61 km/s, which is over the single crystal's directions and weights the slowest waves most.", "Cahill's model gives 1.51 W/(m K) at 300 K for the conductivity that its lattice would have as a glass, which is roughly the least that it could have.", "Slack's formula gives 7.4 W/(m K) at 300 K, for 80 atoms in the primitive cell and a Grüneisen parameter of 1.47, which is only guessed from Poisson's ratio, 0.24. No scattering of phonons was calculated."]}, "run_times": {"this_calculation": ["The learned potential PET-OMat, finite-difference Hessian to precondition DFT's relaxation, 2 runs (80 atoms): 23 to 24 s each on 4 vCPUs (AMD EPYC).", "VASP, LAK relaxation in a fixed cell for the elastic constants, 2 runs (80 atoms, 3×3×3 k-mesh, 3 steps): 32 to 36 min each on 32 vCPUs (AMD EPYC).", "Together these used 36 vCPU-hours."]}}